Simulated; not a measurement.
{"formula": "Sr3Y2Ge3O12", "space_group": "Ia-3d", "property": "band gap", "method": {"name": "HSE06, without phonons or spin–orbit coupling, but for the values that name the coupling", "program": "dft", "known_error": "In our tests on crystals other than halides to which it gave 4 to 6 eV, HSE06 missed 14 measured band gaps by 0.4 eV on average, nearly always too narrow, and 28 edges of absorption by as much, either way."}, "values": {"band_gap_eV": 5.05, "gap_type": "direct", "valence_top_at": "Γ", "conduction_bottom_at": "Γ", "least_direct_gap_eV": 5.05, "band_gap_with_spin_orbit_eV": 5.05}, "structure": {"cell": {"a": 13.113}, "sites": [["Sr", "24c", 0.125, 0, 0.25], ["Y", "16a", 0, 0, 0], ["Ge", "24d", 0.375, 0, 0.25], ["O", "96h", 0.0395, 0.0518, 0.659]], "relaxed_in": "r²SCAN", "starting_structure": "a calculated one from the Materials Project"}, "ground_state": {"method": "r²SCAN", "program": "dft", "energy_above_hull_meV_per_atom": 0, "band_gap_eV": 3.89, "magnetic_order": "none"}, "notes_on_the_results": {"notes": ["Spin–orbit coupling doesn't change the gap in r²SCAN on this structure, and so is taken not to change HSE06's."]}, "run_times": {"this_property": ["HSE06 single point (80 atoms, 2×2×2 k-mesh): 37 s on 32 vCPUs (AMD EPYC).", "r²SCAN+SOC single point with band energies (80 atoms, 2×2×2 k-mesh, with a search for the band edges over many further k-points): 75 s on 16 vCPUs (AMD EPYC).", "Together these used 40 vCPU-minutes.", "Of these, the runs added for a study of the band edges with spin–orbit coupling (methods run: r²SCAN+SOC) used 20 vCPU-minutes.", "A calculation may also rest on runs that weren't added for it."]}}